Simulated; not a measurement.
{"formula": "Mg2Rh9Ir", "space_group": "P4/mmm", "property": "Mössbauer parameters", "of": {"nucleus": "193Ir"}, "method": {"name": "r²SCAN", "program": "dft", "known_error": "These runs use's own PAW data, which differ from the ground state's."}, "notes": ["Spin–orbit coupling is left out, which can move the gradients at and beside Ir. In our tests it moved some heavy elements' by next to nothing, and Bi's in Bi₂Se₃ by over half."], "values": {"sites": {"Ir": {"isomer_shift_mm_per_s": 0.7, "quadrupole_splitting_mm_per_s": -0.4, "Vzz_1e21_V_per_m2": -2.61, "asymmetry": 0, "Vzz_axis": "along c"}}}, "structure": {"cell": {"a": 3.818, "c": 11.603}, "sites": [["Mg", "2g", 0, 0, 0.334], ["Rh", "1c", 0.5, 0.5, 0], ["Rh", "2e", 0, 0.5, 0.5], ["Rh", "2h", 0.5, 0.5, 0.3309], ["Rh", "4i", 0, 0.5, 0.161], ["Ir", "1a", 0, 0, 0]], "relaxed_in": "r²SCAN", "starting_structure": "a calculated one from the Alexandria database"}, "ground_state": {"method": "r²SCAN", "program": "dft", "energy_above_hull_meV_per_atom": 64, "magnetic_order": "none"}, "notes_on_the_results": {"notes": ["The parameters are for atoms at rest. Velocities are for the γ ray of 73 keV. The splitting has the sign of eQVzz, for the ground level's tabulated quadrupole moment Q of +751 mb (Stone, IAEA, INDC(NDS)-0833, 2021).", "At Ir, a coarser mesh of k-points changes the quadrupole splitting by 0.06 mm/s.", "By Löwdin's projections in the DFT code, Ir's d orbitals hold 7.81 electrons, and dxy + dx²−y² − (dxz + dyz)/2 − dz² is +0.01, with z along the axis of Vzz. These counts move charge from anions to cations, so they compare only between sites with like neighbours, and to about 0.03 electron. A positive imbalance makes Vzz more positive, but uneven p orbitals, which aren't counted, often outweigh it.", "The isomer shift is against Ir metal, from the density at the nucleus by a straight line that is fitted to the measured shifts of 7 sites. So few sites make the known error itself unsure, and five of them are complex ions, which we calculated in salts of our own choice."]}, "run_times": {"this_property": ["r²SCAN single point with electric field gradients (12 atoms, 1,152 k-points): 42 s on 4 vCPUs (Intel Xeon).", "r²SCAN single point with electric field gradients on a coarser k-mesh as a check (12 atoms, 486 k-points): 28 s on 4 vCPUs (Intel Xeon).", "r²SCAN single point (12 atoms, 486 k-points): 52 s on 4 vCPUs (Intel Xeon).", "Together these used 8.1 vCPU-minutes."]}}